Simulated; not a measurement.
{"formula": "MgNiGa", "space_group": "Imma", "property": "electric field gradients and quadrupole couplings", "method": {"name": "r²SCAN", "program": "our DFT code", "known_error": "In our tests on 74 crystals, 83 quadrupole couplings of various elements lay typically 10% from the measured ones, and within 25% four times in five, though small ones can be far off."}, "notes": ["The gradients are for atoms at rest. Vzz is the tensor's principal value of largest size. A coupling is the size of eQVzz/h, for the isotope's tabulated quadrupole moment Q (Stone, IAEA, INDC(NDS)-0833, 2021).", "The gradient at Ni is less sure than the known error says. In our repeats of gradients over 0.3 × 10²¹ V/m² that passed our other checks, our DFT code's and VASP's sizes differed by over a quarter at 17 of 48 sites of Ni and 12 of 44 of Ir, against 4% of all others."], "caution": "Some of these results are doubtful; see the notes after them.", "structure": {"cell": {"a": 5.051, "b": 5.072, "c": 6.747}, "sites": [["Mg", "4e", 0, 0.25, 0.6357], ["Ni", "4a", 0, 0, 0], ["Ga", "4c", 0.25, 0.25, 0.25]], "relaxed_in": "r²SCAN", "starting_structure": "a calculated one from the Open Quantum Materials Database"}, "values": {"sites": {"Mg": {"Vzz_1e21_V_per_m2": 0.65, "asymmetry": 0.71, "isotope": "25Mg", "quadrupole_coupling_size_MHz": 3.13, "highest_NQR_line_MHz": 0.868}, "Ni": {"Vzz_1e21_V_per_m2": -3.21, "asymmetry": 0.37, "isotope": "61Ni", "quadrupole_coupling_size_MHz": 12.6, "highest_NQR_line_MHz": 6.44}, "Ga": {"Vzz_1e21_V_per_m2": -6.84, "asymmetry": 0.72, "Vzz_axis": "at 31° to its shortest bond (to Ni)", "isotope": "69Ga", "quadrupole_coupling_size_MHz": 28.3, "highest_NQR_line_MHz": 15.3}}}, "ground_state": {"method": "r²SCAN", "program": "our DFT code", "energy_above_hull_meV_per_atom": 15, "magnetic_order": "none"}, "notes_on_the_results": {"notes": ["By Löwdin's projections, Ga's p orbital along the axis of Vzz holds 1.03 electrons, and the two across it 1.01 each on average. These counts move charge from anions to cations, so they compare only between sites with like neighbours, and to about 0.03 electron. In our tests an imbalance of under 0.2 electron followed the gradient poorly.", "At Mg and Ni, a coarser mesh of k-points may change the gradient by up to a quarter, or by 0.04 × 10²¹ V/m² where it is small.", "The remaining notes are on the crystal's structure and ground state.", "The crystal lies 15 meV per atom above another structure of this formula, one from our own calculations in space group Cmcm."]}, "run_times": {"this_property": ["Our DFT code, r²SCAN single point with electric field gradients (6 atoms, 17×17×17 k-mesh): 20 s on 16 vCPUs (AMD EPYC).", "Our DFT code, r²SCAN single point with electric field gradients (6 atoms, 13×13×13 k-mesh): 34 s on 4 vCPUs (AMD EPYC).", "Our DFT code, r²SCAN single point (6 atoms, 10×10×10 k-mesh): 26 s on 4 vCPUs (AMD EPYC).", "Together these used 9.3 vCPU-minutes."]}}